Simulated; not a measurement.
{"formula": "LaZr9O20", "space_group": "P1", "property": "refractive index and optical absorption", "method": {"name": "r²SCAN by independent particles, moved to HSE06's gap, without excitons, local fields, phonons or spin–orbit coupling", "program": "dft", "known_error": "We have no test on magnets, and in our tests on 54 other crystals with direct gaps over 1.2 eV, it missed the refractive index measured below the gap by 3% on average."}, "notes": ["But for a few atoms, the crystal's cell is nearly 5 copies of a smaller one. The smaller cell's bands and phonon branches are folded into this one's zone, so a gap may be direct, or a state or mode lie at Γ, only by that folding.", "The onsets share the error of HSE06's gap. We have no test on such magnets, and in our tests on 44 magnetic insulators of 3d metals HSE06 missed the measured gap by 0.7 eV on average.", "Coordinates of k are in the reciprocal axes of the conventional cell.", "The remaining notes are on the crystal's structure and ground state.", "Where the moments lie on non-metals, the gap in r²SCAN can be far narrower than a hybrid functional's.", "r²SCAN can choose the wrong magnetic order, or give one to a crystal that really has none."], "caution": "Some of these results are doubtful; see the notes after them.", "values": {"refractive_index_at_long_wavelengths": 2.18, "electronic_permittivity": 4.74, "refractive_index_at_589_nm": 2.28, "refractive_index_at_589_nm_by_polarisation": {"at 38° from a": 2.16, "at 23° from c": 2.22, "at 43° from b": 2.45}, "birefringence_at_long_wavelengths": 0.17, "birefringence_at_589_nm": 0.29, "abbe_number": null, "onset_of_direct_absorption_at_1_per_μm_eV": 2.36, "onset_above_band_gap_eV": 0.09, "onset_of_direct_absorption_at_10_per_μm_eV": 6.13, "direct_absorption_at_589_nm_per_μm": 0, "efficiency_of_an_ideal_solar_cell_0.5_μm_thick_by_direct_absorption_percent": 13.8}, "structure": {"cell": {"a": 6.369, "b": 7.333, "c": 8.425, "alpha": 75.19, "beta": 77.26, "gamma": 71.09}, "sites": [["La", "1a", -0.0005, -0.0017, 0.0002], ["Zr", "1a", 0.1982, 0.3097, 0.6034], ["Zr", "1a", 0.2042, 0.8151, 0.6034], ["Zr", "1a", 0.3876, 0.1026, 0.2209], ["Zr", "1a", 0.4182, 0.6161, 0.2086], ["Zr", "1a", 0.5881, 0.9139, 0.8062], ["Zr", "1a", 0.6098, 0.4273, 0.7934], ["Zr", "1a", 0.794, 0.7022, 0.4175], ["Zr", "1a", 0.804, 0.2099, 0.4014], ["Zr", "1a", 0.9769, 0.5021, 0.0102], ["O", "1a", 0.0221, 0.2074, 0.1708], ["O", "1a", 0.133, 0.5645, 0.4226], ["O", "1a", 0.1518, 0.6472, 0.0929], ["O", "1a", 0.1806, 0.1349, 0.4433], ["O", "1a", 0.2421, 0.9838, 0.7498], ["O", "1a", 0.3171, 0.5166, 0.6894], ["O", "1a", 0.3432, 0.3542, 0.0059], ["O", "1a", 0.3996, 0.9186, 0.052], ["O", "1a", 0.4083, 0.7928, 0.3716], ["O", "1a", 0.5124, 0.3152, 0.283], ["O", "1a", 0.5332, 0.1593, 0.6024], ["O", "1a", 0.5982, 0.7265, 0.6439], ["O", "1a", 0.6222, 0.5825, 0.9652], ["O", "1a", 0.6679, 0.1326, 0.8807], ["O", "1a", 0.7227, 0.9593, 0.2451], ["O", "1a", 0.7698, 0.547, 0.2409], ["O", "1a", 0.8138, 0.3868, 0.5571], ["O", "1a", 0.9165, 0.9131, 0.5008], ["O", "1a", 0.9274, 0.7721, 0.8309], ["O", "1a", 0.9814, 0.3438, 0.8278]], "relaxed_in": "r²SCAN", "starting_structure": "a calculated one from the Alexandria database"}, "ground_state": {"method": "r²SCAN", "program": "dft", "energy_above_hull_meV_per_atom": 80, "magnetic_order": "ferromagnetic", "kind_of_order_is_decided_in_this_method": false}, "notes_on_the_results": {"notes": ["Every transition is moved up by 1.19 eV, which makes the least direct gap 2.32 eV, as in HSE06. The band gap in HSE06 is 2.27 eV, and without phonons nothing is absorbed between the two.", "The transition across r²SCAN's least direct gap, at the zone-boundary point k = (0, 0.5, 0.5), is weak: its Kane energy 2|p|²/m is 0.01 eV, as a mean over polarisations. No transition at that point up to 3.0 eV higher has a mean Kane energy of 1 eV.", "The polarisations' onsets lie close together: their spread, from where one reaches 1 per μm to where all do, is 0.05 eV.", "Up to 9 eV, the mean ε₂, smoothed, has a peak of 1.1 at 2.9 eV.", "The mean index rises by 0.2039 from 656 to 486 nm, for an Abbe number of 6.3, which doesn't count, since the crystal absorbs at or near those wavelengths.", "Sunlight (AM1.5G) offers 9.4 mA/cm² above the band gap of 2.27 eV, of which a film 500 nm thick on a mirror, with no reflection at its front, absorbs 7.6. With only the radiative loss of a perfect absorber with that gap, a film's efficiency would be 13.8%. That is as uncertain as the absorption near the edge.", "The shift exceeds the gap that it corrects, so the strength of the absorption near the edge is uncertain. Where that absorption is strong, the index is uncertain too, even at long wavelengths. In a magnet one shift for all transitions is crude, and those within an ion's own shell, which colour many such crystals, are missing. r²SCAN misplaces the f levels of La, so the transitions from or to them are unreliable.", "The remaining notes are on the crystal's structure and ground state.", "Learned potentials relaxed some other structures of this formula and put them higher, and DFT didn't calculate them, so one may still be lower.", "The magnetic order is undecided, since the lowest states are too close to rank with confidence.", "The gap depends on the order: in r²SCAN and on the same k-points, another state, with opposed spins and no net moment, has a gap that is 0.07 eV wider."]}, "run_times": {"this_property": ["HSE06 single point with band energies (30 atoms, 24 k-points, bands at 7 k-points, spin-polarised): 3.8 min on 16 vCPUs (AMD EPYC).", "r²SCAN single point with independent-particle optics, 2 runs (30 atoms, 120 k-points, spin-polarised): 3.5 min (1 k-point for the optics, 95 empty bands) and 24 min (138 empty bands) on 16 vCPUs (AMD EPYC).", "Together these used 8.4 vCPU-hours."]}}